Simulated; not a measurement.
{"formula": "CrTe", "space_group": "P6_3/mmc", "property": "plasma frequency and Fermi velocity", "method": {"name": "r²SCAN", "program": "The DFT code and BoltzTraP2 26.3.1", "known_error": "In our tests on 28 metals, its plasma frequencies missed the measured ones by 13% in the median and were mostly too high, most of all in the magnets Fe and FeSn, at 1.7 and 2.6 times the measured."}, "notes": ["BoltzTraP2 interpolated the bands from 2760 irreducible k-points. The sums over the Fermi surface are at 300 K, without spin–orbit coupling. The plasma frequency is Drude's, unscreened. All electrons are taken to have one mean free path λ, which isn't calculated. Correlations that make electrons heavier are left out.", "These are the figures of the magnetic order that is given, and can change much with that order.", "The remaining notes are on the crystal's structure and ground state.", "r²SCAN can give a metal moments that are too large, or that the real one lacks, and can choose the wrong order.", "r²SCAN's large moments on Cr made several metals' volumes over 5% too large in our tests.", "r²SCAN puts the magnetic metals Cr, Fe and Co too low in energy beside many of their compounds, so this crystal's energy above the hull may be too high."], "caution": "The crystal's structure or ground state is in some doubt; see the notes after the results.", "structure": {"cell": {"a": 4.127, "c": 6.439}, "sites": [["Cr", "2a", 0, 0, 0], ["Te", "2c", "1/3", "2/3", 0.25]], "relaxed_in": "r²SCAN", "starting_structure": "a calculated one from the Open Quantum Materials Database"}, "values": {"plasma_frequency_eV": 3.09, "rms_fermi_velocity_1e5_m_per_s": 4.44, "resistivity_times_mean_free_path_1e-16_ohm_m2": 25.5, "lowest_plasma_frequency_eV": 2.6, "highest_plasma_frequency_eV": 3.88, "resistivity_times_mean_free_path_along_best_axis_1e-16_ohm_m2": 16.3, "resistivity_times_mean_free_path_along_worst_axis_1e-16_ohm_m2": 35.5, "spin_polarisation_of_current_percent": 100}, "ground_state": {"method": "r²SCAN", "program": "dft", "energy_above_hull_meV_per_atom": 30, "magnetic_order": "ferromagnetic"}, "notes_on_the_results": {"notes": ["The plasma frequency is 2.60 eV in the ab plane and 3.88 along c, with a root mean square of 3.09.", "The resistivity times λ is 35.5 × 10⁻¹⁶ Ω m² in the ab plane and 16.3 along c, with a harmonic mean of 25.5.", "The mean plasma frequency is 3.09 eV for the majority spin and 0.00 eV for the minority spin, which add in squares. In these sums the two spins have 0.44 and 0.00 states per eV and atom. With one relaxation time, the current's spin polarisation is 100%, in favour of the majority spin.", "The remaining notes are on the crystal's structure and ground state.", "The Cr ions lie on a symmetry axis and, by a rough count from the net moment, may have their d level partly filled, and no run started from a Jahn–Teller distortion that alternates from ion to ion. So r²SCAN could have missed a gap that needs such a distortion, or an order of the orbitals or charges."]}, "run_times": {"this_property": ["r²SCAN single point with band energies (4 atoms, 2,816 k-points, bands at 64 k-points, spin-polarised): 33 s on 4 vCPUs (AMD EPYC).", "r²SCAN single point with band energies, 10 runs (4 atoms, 2,816 k-points, spin-polarised): from 12 s (bands at 180 k-points) to 18 s (bands at 1,100 k-points) on 16 vCPUs (AMD EPYC), summing to 2.3 min.", "BoltzTraP2, band interpolation and Boltzmann transport, 5 runs (4 atoms, 5 bands): from 4 s (64 irreducible k-points) to 78 s (2,760 irreducible k-points) on 4 vCPUs (AMD EPYC), summing to 1.8 min.", "Together these used 47 vCPU-minutes."]}}